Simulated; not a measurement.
{"formula": "KCeAuS3", "space_group": "Cmcm", "property": "spin–orbit splittings at the band edges", "method": {"name": "r²SCAN with spin–orbit coupling", "program": "dft", "known_error": "In our tests on 11 semiconductors with no atom heavier than tellurium, r²SCAN's split-off energies were typically 5% under the measured ones (in Carrier and Wei, arXiv:cond-mat/0403409), while its gaps are usually too narrow, and its spin splittings have had only one test against measurement (Sakano et al., arXiv:1205.3005)."}, "notes": ["The bands, and so the gap, were made self-consistent with spin–orbit coupling, with no atom moved.", "The crystal has an inversion, which with time reversal keeps every level twofold, so no band's spins are split.", "Coordinates of k are in the reciprocal axes of the conventional cell.", "The remaining notes are on the crystal's structure and ground state.", "r²SCAN leaves the 4f electron of trivalent Ce at the Fermi level, which can make an insulator a metal. A partly filled 4f shell has several states in r²SCAN, and a calculation can end in one that is up to 0.1 eV per atom above the lowest.", "With spin–orbit coupling a gap in r²SCAN+rVV10 is usually too narrow, so it needn't be nearer the real one than the gap without."], "caution": "The crystal's structure or ground state is in some doubt; see the notes after the results.", "values": {"r²SCAN_gap_without_the_coupling_eV": 0.97, "r²SCAN_gap_with_the_coupling_eV": 0.82, "valence_top_at": "zone-boundary point k = (0, 1, 0)", "conduction_bottom_at": "zone-boundary point k = (0.5, 0.5, 0)", "valence_spin_splitting_meV": 0, "valence_spin_splitting_coefficient_α_eV_Å": 0, "conduction_spin_splitting_meV": 0, "conduction_spin_splitting_coefficient_α_eV_Å": 0}, "structure": {"cell": {"a": 4.095, "b": 13.785, "c": 10.43}, "sites": [["K", "4c", 0, 0.2594, 0.25], ["Ce", "4a", 0, 0, 0], ["Au", "4c", 0, 0.5538, 0.25], ["S", "4c", 0, 0.9356, 0.25], ["S", "8f", 0, 0.3695, 0.5426]], "relaxed_in": "r²SCAN+rVV10", "starting_structure": "a calculated one, made by putting other elements into a structure from the Materials Project or the Crystallography Open Database and relaxing it with the learned potential PET-OMat"}, "ground_state": {"method": "r²SCAN+rVV10", "program": "dft", "energy_above_hull_meV_per_atom": 17, "magnetic_order": "none"}, "notes_on_the_results": {"notes": ["Without the coupling, neither edge is a threefold level that lies clear of the other bands, so no split-off energy is given.", "The remaining notes are on the crystal's structure and ground state.", "At its size, the gap in r²SCAN+rVV10 is typically 20 to 40% too narrow, by our tests, and can be under half the real one.", "Its Ce comes out tetravalent, with no moment, which is doubtful in a compound without N, O, F or Cl: in our tests Ce was trivalent in all 30 such compounds that had a gap and a measured structure, though most of their formulas ask for that. So the real crystal, if it exists, may have moments on Ce, and then a narrower gap or none, whatever the method's usual error."]}, "run_times": {"this_property": ["r²SCAN single point, 2 runs (12 atoms): 7 s (48 k-points) and 10 s (144 k-points) on 4 vCPUs (AMD EPYC 9R45).", "r²SCAN single point with band energies (12 atoms, 96 k-points, bands at 100 k-points): 48 s on 4 vCPUs (Intel Xeon 6975P-C).", "r²SCAN single point with band energies (12 atoms, 96 k-points, bands at 19 k-points): 3 s on one H100 GPU.", "r²SCAN+SOC single point with band energies (12 atoms, 81 k-points, with a search for the band edges over many further k-points): 24 s on 16 vCPUs (Intel Xeon).", "Together these used 11 vCPU-minutes and 3 s of an H100."]}}